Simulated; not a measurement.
{"formula": "CsRbCuBr4", "space_group": "P2_1/m", "property": "band gap", "method": {"name": "HSE06, without phonons or spin–orbit coupling", "program": "dft", "known_error": "In our tests on 44 magnetic insulators of 3d metals, HSE06 missed the measured gap, mostly an edge of absorption, by 0.7 eV on average, and was usually too wide."}, "notes": ["Whether the gap is direct is judged in the zone of the magnetic cell, which is twice as large as the crystal's primitive cell and folds its bands.", "The remaining notes are on the crystal's structure and ground state.", "r²SCAN+rVV10 can choose the wrong magnetic order, or give one to a crystal that really has none."], "caution": "The crystal's structure or ground state is in some doubt; see the notes after the results.", "structure": {"cell": {"a": 6.532, "b": 7.676, "c": 9.821, "beta": 102.19}, "sites": [["Cs", "2e", 0.231, 0.25, 0.4125], ["Rb", "2e", 0.6683, 0.25, 0.9528], ["Cu", "2e", 0.1197, 0.25, 0.7895], ["Br", "2e", 0.1951, 0.25, 0.0385], ["Br", "2e", 0.7933, 0.25, 0.6288], ["Br", "4f", 0.271, 0.5171, 0.7392]], "relaxed_in": "r²SCAN+rVV10", "starting_structure": "a calculated one from the Alexandria database"}, "values": {"band_gap_eV": 1.56, "gap_type": "indirect, but nearly direct", "least_direct_gap_eV": 1.57, "sizes_of_the_largest_moments_within_atomic_spheres_μB": {"Cu": 0.6}}, "ground_state": {"method": "r²SCAN+rVV10", "program": "dft", "energy_above_hull_meV_per_atom": 21, "band_gap_eV": 0.17, "magnetic_order": "antiferromagnetic", "kind_of_order_is_decided_in_this_method": false}, "notes_on_the_results": {"notes": ["The remaining notes are on the crystal's structure and ground state.", "The magnetic order is undecided, since the lowest states are too close to rank with confidence.", "The gap depends on the order: in r²SCAN+rVV10 and on the same k-points, another state, with a net moment of 1.0 μB per formula unit, has a gap that is 0.11 eV narrower."]}, "run_times": {"this_property": ["HSE06 single point with band energies, 2 runs (28 atoms, 9 k-points, bands at 7 k-points, spin-polarised): 2.9 to 3.1 min each on 32 vCPUs (Intel Xeon)."]}}